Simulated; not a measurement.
{"formula": "RbBiGeS4", "space_group": "P2_1/c", "property": "the gap and the moments in a hybrid functional", "method": {"name": "a hybrid functional, starting from the crystal as relaxed in r²SCAN+rVV10", "program": "dft", "settings": {"hybrid": "r2SCAN0"}, "run_in": "r²SCAN0", "as_run": ["The DFT code calculated the crystal as relaxed in r²SCAN+rVV10, with no atom moved, in r²SCAN0, which has 25% exact exchange at every range, with the rest of exchange and correlation from r²SCAN."], "in_general": "Bands and any moments are made self-consistent in the hybrid from the ground state's magnetic order, with atoms held and without spin–orbit coupling. The less a crystal screens, the more exact exchange it needs. In our tests against 125 nonmagnetic solids' measured gaps, HSE06 was mostly nearer where PBE0 gave under 5 eV, which averaged 0.5 too wide. PBE0 was nearer above. Beyond 6.5 eV both fell short. The DFT code gives the levels and the moments, and our own scripts find the band edges among them.", "caveats": ["Spin–orbit coupling, which is left out, may narrow this gap. In our tests on 266 insulators with bismuth, pooled over methods from PBE and r²SCAN to hybrids and G₀W₀, it took 0.45 eV off the gap in the median, and up to 1.7."]}, "notes": ["The DFT code calculated the crystal as relaxed in r²SCAN+rVV10, with no atom moved, in r²SCAN0, which has 25% exact exchange at every range, with the rest of exchange and correlation from r²SCAN."], "structure": {"cell": {"a": 6.57, "b": 6.784, "c": 17.804, "beta": 108.32}, "sites": [["Rb", "4e", 0.225, 0.2505, 0.466], ["Bi", "4e", 0.2626, 0.2052, 0.2205], ["Ge", "4e", 0.2936, 0.7306, 0.8413], ["S", "4e", 0.0859, 0.7527, 0.4167], ["S", "4e", 0.0858, 0.6734, 0.7174], ["S", "4e", 0.4735, 0.5124, 0.1355], ["S", "4e", 0.5025, 0.0037, 0.1445]], "relaxed_in": "r²SCAN+rVV10", "starting_structure": "a measured one from the Crystallography Open Database"}, "values": {"band_gap_by_r²SCAN0_in_eV": 3.43}, "notes_on_the_results": {"notes": ["Band gap (r²SCAN0): 3.43 eV, indirect, from a point near k = (0.21, 0.17, −0.46) to the zone-boundary point k = (0.5, 0, 0). The least direct gap is 3.58 eV, at the zone-boundary point k = (0.5, 0, 0). Spin–orbit coupling, which is left out, may narrow this gap. In our tests on 266 insulators with bismuth, pooled over methods from PBE and r²SCAN to hybrids and G₀W₀, it took 0.45 eV off the gap in the median, and up to 1.7. r²SCAN+rVV10's own gap is 2.11 eV, and its least direct gap is 2.21 eV. Here k is in the reciprocal axes of the conventional cell."]}, "run_times": {"this_calculation": ["r²SCAN0 single point with band energies (28 atoms, 18 k-points, bands at 7 k-points): 45 s on 32 vCPUs (AMD EPYC)."]}}